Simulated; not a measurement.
{"formula": "SrMo2O2(P2O7)2", "space_group": "P2_1/c", "property": "surface energy and band edges", "of": {"face": "(0 1 0)", "terminations": ["O, with SrO2 (out of SrO4) at 0.30 Å and P at 1.08 Å beneath it as cut", "O, with 2 O (out of SrO4) at 0.29 Å and P at 1.08 Å beneath it as cut"]}, "method": {"name": "r²SCAN+U (U = 2.7 eV on Mo) on a slab", "program": "dft"}, "notes": ["The cut isn't flat, but goes round some atoms.", "The cut breaks 5.3 Mo–O (1.99 to 2.04 Å) and 5.3 Sr–O (2.51 to 2.87 Å) bonds per nm², for the two new faces together.", "The slab's two sides differ, so its energy and stress are their means, and any pair of numbers is in the order of the terminations.", "With a U, the d or f electrons at a face may have several states, and no other was sought.", "The slab is bare and stoichiometric. A learned potential (PET-OMat) chose its cut.", "The remaining notes are on the crystal's structure and ground state.", "The gap in r²SCAN+U may be too narrow, but a U on Mo or W can also open a gap in a crystal that is really a metal.", "r²SCAN+U can choose the wrong magnetic order, or give one to a crystal that really has none.", "A U can give moments to a compound with one d electron that really has none, as it does the metal SrVO₃, and VO₂, whose ions really pair."], "caution": "Some of these results are doubtful; see the notes after them.", "values": {"mean_surface_energy_J_per_m2": null, "ionisation_energy_eV": null, "electron_affinity_eV": null}, "structure": {"cell": {"a": 7.956, "b": 7.76, "c": 12.309, "beta": 129.27}, "sites": [["Sr", "2a", 0, 0, 0], ["Mo", "4e", 0.3909, 0.2187, 0.8373], ["P", "4e", 0.038, 0.615, 0.2138], ["P", "4e", 0.3456, 0.0981, 0.5638], ["O", "4e", 0.0823, 0.1506, 0.2284], ["O", "4e", 0.0988, 0.7308, 0.6743], ["O", "4e", 0.1372, 0.0048, 0.4312], ["O", "4e", 0.2206, 0.0124, 0.8118], ["O", "4e", 0.2773, 0.2046, 0.6349], ["O", "4e", 0.369, 0.6214, 0.585], ["O", "4e", 0.4289, 0.2202, 0.5106], ["O", "4e", 0.4953, 0.0406, 0.3385]], "relaxed_in": "r²SCAN+U (U = 2.7 eV on Mo)", "starting_structure": "a calculated one from the Materials Project", "slab": {"atoms": 138, "thickness_A": 23.3, "surface_cell": {"a": 7.96, "b": 9.53, "gamma": 89.0}}}, "ground_state": {"method": "r²SCAN+U", "program": "dft", "energy_above_hull_meV_per_atom": 0, "magnetic_order": "antiferromagnetic"}, "notes_on_the_results": {"notes": ["Those differ slightly, which adds to the error of any difference between the runs, and can by itself fail a check.", "As cut, the slab has an electric field inside, from a polar cut or from charge that passes between its sides, and it wasn't relaxed. Another termination of this face needn't have one. Such a field tilts a slab's levels, and makes its energy depend on its thickness. So its figures are unreliable, and none is given as a value."], "on_the_method": {"known_error": "None applies, since it gives no value."}}, "run_times": {"this_property": ["The learned potential PET-OMat, first guess at the structure, which DFT may not use (46 atoms): 13 s on 4 vCPUs (AMD EPYC).", "The learned potential PET-OMat, screening and relaxations of candidate slabs, 6 runs: from 8 s (at most 96 atoms) to 21 min (at most 200 atoms, 8 faces) on 16 vCPUs (AMD EPYC), summing to 46 min.", "r²SCAN+U relaxation in a fixed cell, 6 runs (spin-polarised): from 71 s (46 atoms, 24 k-points, 7 steps) to 9.6 min (138 atoms, 9 k-points, cell with vacuum, 9 steps) on 16 vCPUs (AMD EPYC), summing to 26 min.", "r²SCAN+U single point, 11 runs (spin-polarised): from 29 s (46 atoms, 3×3×3 k-mesh) to 7.7 min (46 atoms, 378 k-points) on 16 vCPUs (AMD EPYC), summing to 20 min.", "r²SCAN+U single point (138 atoms, 42 k-points, spin-polarised, cell with vacuum): 26 min on 32 vCPUs (AMD EPYC).", "r²SCAN+U single point with band energies, 3 runs (spin-polarised): from 25 s (46 atoms, 18 k-points, bands at 1 k-point) to 8.7 min (138 atoms, 9 k-points, bands at 20 k-points, cell with vacuum) on 16 vCPUs, summing to 15 min.", "HSE06 single point with band energies (46 atoms, 18 k-points, bands at 3 k-points, spin-polarised): 1.9 min on 32 vCPUs (AMD EPYC).", "HSE06 single point, 2 runs (92 atoms, spin-polarised, cell with vacuum): 19 min (2 k-points) and 69 min (4 k-points) on 32 vCPUs (AMD EPYC).", "r²SCAN+U single point, 2 runs (spin-polarised, cell with vacuum): 28 min (138 atoms, 9 k-points) and 54 min (230 atoms, 4 k-points) on 32 vCPUs.", "r²SCAN+U single point, out of memory (230 atoms, 25 k-points, spin-polarised, cell with vacuum): 43 s on 32 vCPUs (Intel Xeon).", "Together these used 134 vCPU-hours.", "These runs were for 4 cuts of its faces together."]}}